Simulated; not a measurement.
{"material": "ZrCu₅ on AlN(10-10)", "family": "contacts to nitride semiconductors", "design": {"semiconductor": "AlN", "face": "(10-10)", "contact": "ZrCu5"}, "name": "ZrCu₅ on AlN(10-10)", "semiconductor": "AlN", "semiconductor_face": "(10-10)", "contact": "ZrCu5", "contact_structure": "relaxed from COD 1524372", "contact_space_group": "F-43m", "spin": "none, so any magnetic order is left out", "terminating_element": null, "segregated_element": null, "method": "Periodic cells of alternating semiconductor and contact, each with two interfaces and its own orientation of the contact, which takes the strain. The learned potential PET-MAD chose each cell's endings and arrangement. Our DFT code then relaxed all but the semiconductor's middle in r²SCAN (PAW, 480 eV). A barrier joins r²SCAN's Fermi level to the bulk's HSE06 band edges through the electrostatic potential in that middle, with spin–orbit coupling in the valence edge. It and the interface energy are means of the cell's two interfaces. The interface energy is against the bulk semiconductor and the strained contact, whose strain energy is the learned potential's, at the chemical potentials given, which are in the middle of any range that is left free, and against the pure element for any added atoms. That with no reservoir has each cell at the potentials that favour it least, of those that the two crystals allow. A relaxation has settled once its forces are under 0.12 eV/Å and the next step promises under 0.03 eV, or once they are under 0.35 eV/Å and two steps have gained under 0.03 eV.", "check_against_measurements": {"summary": "This method failed its comparison with measurements on such contacts. Against published electron barriers of 13 contacts on GaN and AlN, it was 1.16 eV off (root mean square), though studies of n-type and p-type layers differ by more than that among themselves. Within one study, the difference between two contacts was 1.00 eV off, which is worse than the 0.42 eV of predicting none. AlGaN₂, BN, most compounds and interface energies are unchecked. That comparison came before the search was made to favour stoichiometric faces, and a rerun of most of its cases was still worse than predicting none. The calculated gaps of GaN and AlN are 3.15 and 5.61 eV, against a measured 3.43 (Liu et al., MRS Proceedings) and 6.02 (Physical Review B 82, 075208, 2010). So these values are this method's, and aren't known to be a real contact's.", "properties": {}}, "notes": ["with one cell, the barrier is that of the arrangement found, and another search could give a different one", "every interface is clean and at 0 K; the search lets the outer 3 to 4 Å of each crystal mix, which for a reactive metal can take up most or all of the contact, as that may be only 11 Å thick", "the search is short and can miss the lowest arrangement, and the barriers have no image lowering or band bending", "the k-mesh is shifted to leave out the zone's centre, so states at a band's very edge aren't sampled; a negative barrier means that the Fermi level lies in the band, and its size is rough", "VASP supplied the band edges' small steps from the k-mesh to the true extrema, and the spin–orbit shift", "in choosing the cells, any more or less N than a stoichiometric face has was priced at whichever end of the semiconductor's range of chemical potentials favours it least"], "electron_barrier_eV": 2.17, "hole_barrier_eV": 3.44, "hse06_band_gap_eV": 5.61, "interface_energy_J_per_m2": 1.55, "interface_energy_with_no_reservoir_J_per_m2": 1.76, "values_are": "means over the cells", "cells_without_a_result": 0, "barrier_standard_error_eV": 0.27, "barrier_standard_error_is": "from the 0.27 eV by which such a contact's cells usually scatter", "chemical_potentials_against_the_elements_eV": {"Al": -1.63, "N": -1.63, "Zr": -0.41, "Cu": -0.08}, "cells": [{"contact_face": "(100)", "contact_strains_percent": [3.1, -3.5], "area_angstrom2": 46.3, "formula": "Al57Cu40N57Zr11", "electron_barrier_eV": 2.17, "hole_barrier_eV": 3.44, "interface_energy_J_per_m2": 1.55, "rough_electron_barriers_at_the_semiconductors_upper_and_lower_faces_from_the_field_in_its_middle_eV": [2.39, 1.96], "k_mesh": [6, 4, 1], "largest_force_eV_per_angstrom": 0.081, "relaxation_settled": true, "thickest_mixed_layer_angstrom": 0.0, "contact_atoms": 51, "contact_atoms_over_3.6_angstrom_from_the_semiconductors": 36, "structure_from_the_learned_potential": {"lattice_angstrom": [[0.0, 4.974, 0.0], [-9.318, 0.0, 0.0], [0.007, -0.698, 41.048]], "species": ["Cu", "Cu", "Cu", "Cu", "Cu", "Cu", "Cu", "Cu", "Cu", "Cu", "Zr", "Zr", "Zr", "Al", "Al", "N", "N", "Al", "N", "N", "N", "Al", "Al", "N", "Al", "Al", "N", "N", "N", "Al", "Al", "N", "Al", "N", "N", "Al", "Al", "N", "N", "N", "Al", "Al", "Al", "Al", "N", "Al", "N", "Al", "N", "Al", "N", "Al", "N", "Al", "N", "Al", "N", "Al", "N", "Al", "N", "Al", "N", "Al", "N", "Al", "N", "Al", "N", "Al", "N", "Al", "N", "Al", "N", "Al", "N", "Al", "N", "Al", "N", "Al", "N", "Al", "N", "Al", "N", "Al", "N", "Al", "N", "Al", "N", "Al", "N", "Al", "N", "Al", "N", "Al", "N", "Al", "N", "Al", "Al", "Al", "N", "N", "N", "N", "N", "N", "Al", "Al", "Al", "Al", "Al", "Al", "N", "N", "N", "N", "N", "N", "Al", "Al", "Al", "Zr", "Zr", "Cu", "Cu", "Cu", "Cu", "Cu", "Cu", "Cu", "Cu", "Cu", "Cu", "Zr", "Zr", "Cu", "Cu", "Cu", "Cu", "Cu", "Cu", "Cu", "Cu", "Cu", "Cu", "Zr", "Zr", "Cu", "Cu", "Cu", "Cu", "Cu", "Cu", "Cu", "Cu", "Cu", "Cu", "Zr", "Zr"], "cartesian_positions_angstrom": [[-7.76, 4.251, -17.167], [-7.759, 1.763, -17.153], [-3.102, 1.625, -16.987], [-3.1, 4.202, -16.818], [-0.631, 0.562, -16.616], [-5.574, 0.568, -16.616], [-6.566, 3.054, -15.4], [-8.946, 3.045, -15.398], [-1.9, 2.654, -15.169], [-4.295, 2.655, -15.167], [-7.767, 0.425, -14.493], [-1.551, 0.136, -14.204], [-4.667, 0.138, -14.202], [-6.131, 2.555, -13.06], [-0.082, 2.551, -13.059], [-6.256, 0.648, -12.995], [-9.279, 0.644, -12.996], [-3.103, 2.461, -12.984], [-3.108, 0.535, -12.898], [-6.212, 3.101, -11.252], [-0.002, 3.099, -11.252], [-9.306, 4.994, -11.209], [-6.226, 4.995, -11.209], [-3.107, 3.059, -11.194], [-3.108, 4.948, -11.13], [-7.766, 2.496, -10.332], [-7.767, 0.604, -10.323], [-4.676, 0.588, -10.306], [-1.539, 0.588, -10.307], [-1.543, 2.479, -10.3], [-4.671, 2.48, -10.3], [-7.766, 3.085, -8.551], [-7.766, 4.984, -8.509], [-4.664, 3.081, -8.532], [-1.549, 3.081, -8.532], [-4.668, 4.978, -8.494], [-1.545, 4.978, -8.494], [-3.107, 0.595, -7.628], [-6.219, 0.599, -7.622], [-9.314, 0.599, -7.622], [-6.218, 2.496, -7.619], [-3.106, 2.494, -7.618], [-9.313, 2.496, -7.619], [-6.213, 0.013, -5.817], [-6.213, 3.088, -5.838], [-3.106, 0.013, -5.819], [-3.106, 3.087, -5.838], [0.002, 0.013, -5.817], [0.001, 3.088, -5.838], [-7.765, 2.501, -4.931], [-7.765, 0.602, -4.931], [-4.659, 2.501, -4.931], [-4.659, 0.602, -4.931], [-1.553, 2.501, -4.931], [-1.553, 0.602, -4.931], [-4.659, 0.014, -3.138], [-4.659, 3.089, -3.138], [-1.553, 0.014, -3.138], [-1.553, 3.089, -3.138], [-7.765, 0.014, -3.138], [-7.765, 3.089, -3.138], [-6.212, 2.501, -2.242], [-6.212, 0.602, -2.242], [-3.106, 2.501, -2.242], [-3.106, 0.602, -2.242], [0.0, 2.501, -2.242], [0.0, 0.602, -2.242], [-3.106, 0.014, -0.448], [-3.106, 3.089, -0.448], [0.0, 0.014, -0.448], [0.0, 3.089, -0.448], [-6.212, 0.014, -0.448], [-6.212, 3.089, -0.448], [-4.659, 2.501, 0.448], [-4.659, 0.602, 0.448], [-1.553, 2.501, 0.448], [-1.553, 0.602, 0.448], [-7.765, 2.501, 0.448], [-7.765, 0.602, 0.448], [-1.553, 0.014, 2.242], [-1.553, 3.089, 2.242], [-7.765, 0.014, 2.242], [-7.765, 3.089, 2.242], [-4.659, 0.014, 2.242], [-4.659, 3.089, 2.242], [-3.106, 2.501, 3.138], [-3.106, 0.602, 3.138], [0.0, 2.501, 3.138], [0.0, 0.602, 3.138], [-6.212, 2.501, 3.138], [-6.212, 0.602, 3.138], [0.0, 0.014, 4.931], [0.0, 3.089, 4.931], [-6.212, 0.014, 4.931], [-6.212, 3.089, 4.931], [-3.106, 0.014, 4.931], [-3.106, 3.089, 4.931], [-1.552, 2.503, 5.819], [-1.549, 0.607, 5.823], [-7.764, 2.498, 5.826], [-7.765, 0.597, 5.851], [-4.659, 2.503, 5.819], [-4.663, 0.607, 5.822], [-1.532, 4.987, 7.585], [-4.678, 4.987, 7.584], [-7.764, 4.974, 7.637], [-7.763, 3.074, 7.646], [-1.55, 3.093, 7.643], [-4.659, 3.093, 7.643], [-3.106, 0.631, 8.435], [-0.013, 0.58, 8.546], [-6.197, 0.581, 8.546], [-3.104, 2.52, 8.514], [-9.316, 2.479, 8.523], [-6.21, 2.48, 8.523], [-3.105, 5.018, 10.144], [-6.15, 4.954, 10.326], [-0.056, 4.952, 10.326], [-0.003, 3.053, 10.354], [-6.203, 3.054, 10.356], [-3.103, 3.131, 10.413], [-7.762, 0.568, 11.144], [-1.64, 0.59, 11.193], [-4.569, 0.591, 11.199], [-7.763, 2.454, 11.25], [-1.531, 2.461, 11.296], [-4.674, 2.463, 11.296], [-3.085, 4.754, 12.832], [-7.748, 4.955, 13.14], [-0.739, 3.476, 13.566], [-5.438, 3.478, 13.569], [-5.344, 1.132, 13.601], [-0.828, 1.132, 13.612], [-7.749, 2.421, 14.418], [-3.087, 2.3, 14.414], [-1.936, 4.748, 15.325], [-4.24, 4.753, 15.323], [-6.54, 4.746, 15.44], [-8.954, 4.743, 15.441], [-0.766, 2.253, 16.172], [-5.409, 2.252, 16.166], [-3.088, 0.995, 17.052], [-7.748, 1.022, 17.07], [-3.09, 3.519, 17.038], [-7.746, 3.524, 17.084], [-0.781, 4.747, 17.873], [-5.401, 4.748, 17.873], [-8.924, 2.266, 18.789], [-4.26, 2.262, 18.757], [-1.921, 2.262, 18.758], [-6.574, 2.265, 18.789], [-7.749, 4.759, 19.601], [-3.09, 4.741, 19.628], [-0.782, 3.489, 20.484], [-5.4, 3.489, 20.484], [-0.796, 1.04, 20.488], [-5.385, 1.04, 20.488], [-7.753, 2.28, 21.308], [-3.093, 2.255, 21.263], [-6.598, 4.778, 22.144], [-1.953, 4.714, 22.255], [-8.906, 4.776, 22.145], [-4.234, 4.716, 22.258], [-5.356, 2.289, 23.092], [-0.83, 2.286, 23.093]]}, "structure_relaxed_in_r2scan": {"lattice_angstrom": [[0.0, 4.974, 0.0], [-9.318, 0.0, 0.0], [0.012, -0.786, 41.084]], "species": ["Cu", "Cu", "Cu", "Cu", "Cu", "Cu", "Cu", "Cu", "Cu", "Cu", "Zr", "Zr", "Zr", "Al", "Al", "N", "N", "Al", "N", "N", "N", "Al", "Al", "N", "Al", "Al", "N", "N", "N", "Al", "Al", "N", "Al", "N", "N", "Al", "Al", "N", "N", "N", "Al", "Al", "Al", "Al", "N", "Al", "N", "Al", "N", "Al", "N", "Al", "N", "Al", "N", "Al", "N", "Al", "N", "Al", "N", "Al", "N", "Al", "N", "Al", "N", "Al", "N", "Al", "N", "Al", "N", "Al", "N", "Al", "N", "Al", "N", "Al", "N", "Al", "N", "Al", "N", "Al", "N", "Al", "N", "Al", "N", "Al", "N", "Al", "N", "Al", "N", "Al", "N", "Al", "N", "Al", "N", "Al", "Al", "Al", "N", "N", "N", "N", "N", "N", "Al", "Al", "Al", "Al", "Al", "Al", "N", "N", "N", "N", "N", "N", "Al", "Al", "Al", "Zr", "Zr", "Cu", "Cu", "Cu", "Cu", "Cu", "Cu", "Cu", "Cu", "Cu", "Cu", "Zr", "Zr", "Cu", "Cu", "Cu", "Cu", "Cu", "Cu", "Cu", "Cu", "Cu", "Cu", "Zr", "Zr", "Cu", "Cu", "Cu", "Cu", "Cu", "Cu", "Cu", "Cu", "Cu", "Cu", "Zr", "Zr"], "cartesian_positions_angstrom": [[-7.764, 4.309, -17.183], [-7.764, 1.84, -17.16], [-3.104, 1.636, -16.897], [-3.105, 4.217, -16.779], [-0.633, 0.624, -16.597], [-5.576, 0.624, -16.596], [-6.58, 3.118, -15.403], [-8.948, 3.118, -15.403], [-1.895, 2.686, -15.101], [-4.316, 2.684, -15.102], [-7.764, 0.528, -14.606], [-1.542, 0.179, -14.188], [-4.67, 0.177, -14.188], [-6.109, 2.555, -13.085], [-0.102, 2.556, -13.085], [-6.269, 0.66, -12.988], [-9.26, 0.66, -12.989], [-3.106, 2.475, -12.976], [-3.105, 0.555, -12.862], [-6.206, 3.103, -11.266], [-0.005, 3.103, -11.266], [-9.303, 4.999, -11.228], [-6.226, 4.999, -11.228], [-3.106, 3.063, -11.177], [-3.106, 4.948, -11.122], [-7.765, 2.5, -10.362], [-7.765, 0.607, -10.315], [-4.68, 0.592, -10.294], [-1.532, 0.592, -10.294], [-1.538, 2.484, -10.314], [-4.674, 2.484, -10.314], [-7.765, 3.086, -8.555], [-7.765, 4.987, -8.524], [-4.666, 3.083, -8.525], [-1.546, 3.083, -8.525], [-4.671, 4.982, -8.504], [-1.541, 4.982, -8.504], [-3.106, 0.596, -7.624], [-6.22, 0.6, -7.617], [-9.31, 0.6, -7.617], [-6.22, 2.498, -7.628], [-3.106, 2.496, -7.627], [-9.31, 2.498, -7.628], [-6.214, 0.014, -5.824], [-6.214, 3.088, -5.835], [-3.106, 0.013, -5.826], [-3.106, 3.087, -5.835], [0.002, 0.014, -5.824], [0.002, 3.088, -5.835], [-7.765, 2.501, -4.931], [-7.765, 0.602, -4.931], [-4.659, 2.501, -4.931], [-4.659, 0.602, -4.931], [-1.553, 2.501, -4.931], [-1.553, 0.602, -4.931], [-4.659, 0.014, -3.138], [-4.659, 3.089, -3.138], [-1.553, 0.014, -3.138], [-1.553, 3.089, -3.138], [-7.765, 0.014, -3.138], [-7.765, 3.089, -3.138], [-6.212, 2.501, -2.242], [-6.212, 0.602, -2.242], [-3.106, 2.501, -2.242], [-3.106, 0.602, -2.242], [0.0, 2.501, -2.242], [0.0, 0.602, -2.242], [-3.106, 0.014, -0.448], [-3.106, 3.089, -0.448], [0.0, 0.014, -0.448], [0.0, 3.089, -0.448], [-6.212, 0.014, -0.448], [-6.212, 3.089, -0.448], [-4.659, 2.501, 0.448], [-4.659, 0.602, 0.448], [-1.553, 2.501, 0.448], [-1.553, 0.602, 0.448], [-7.765, 2.501, 0.448], [-7.765, 0.602, 0.448], [-1.553, 0.014, 2.242], [-1.553, 3.089, 2.242], [-7.765, 0.014, 2.242], [-7.765, 3.089, 2.242], [-4.659, 0.014, 2.242], [-4.659, 3.089, 2.242], [-3.106, 2.501, 3.138], [-3.106, 0.602, 3.138], [0.0, 2.501, 3.138], [0.0, 0.602, 3.138], [-6.212, 2.501, 3.138], [-6.212, 0.602, 3.138], [0.0, 0.014, 4.931], [0.0, 3.089, 4.931], [-6.212, 0.014, 4.931], [-6.212, 3.089, 4.931], [-3.106, 0.014, 4.931], [-3.106, 3.089, 4.931], [-1.552, 2.504, 5.83], [-1.548, 0.607, 5.813], [-7.765, 2.499, 5.838], [-7.765, 0.597, 5.842], [-4.66, 2.504, 5.83], [-4.664, 0.607, 5.812], [-1.532, 4.995, 7.593], [-4.678, 4.995, 7.592], [-7.764, 4.982, 7.647], [-7.764, 3.08, 7.638], [-1.548, 3.099, 7.631], [-4.662, 3.099, 7.631], [-3.105, 0.641, 8.414], [-0.01, 0.592, 8.535], [-6.2, 0.593, 8.535], [-3.105, 2.531, 8.528], [-9.317, 2.491, 8.54], [-6.211, 2.491, 8.54], [-3.106, 5.043, 10.144], [-6.144, 4.973, 10.345], [-0.064, 4.972, 10.346], [0.001, 3.073, 10.34], [-6.21, 3.073, 10.341], [-3.104, 3.156, 10.362], [-7.763, 0.582, 11.149], [-1.647, 0.626, 11.168], [-4.562, 0.626, 11.17], [-7.764, 2.468, 11.264], [-1.543, 2.501, 11.298], [-4.664, 2.502, 11.299], [-3.094, 4.803, 12.847], [-7.754, 4.928, 13.138], [-0.774, 3.462, 13.579], [-5.414, 3.463, 13.582], [-5.395, 1.126, 13.695], [-0.793, 1.126, 13.7], [-7.753, 2.381, 14.448], [-3.093, 2.276, 14.524], [-1.942, 4.74, 15.358], [-4.246, 4.743, 15.358], [-6.547, 4.711, 15.47], [-8.959, 4.71, 15.47], [-0.764, 2.24, 16.28], [-5.423, 2.24, 16.278], [-3.093, 0.983, 17.102], [-7.753, 0.987, 17.108], [-3.094, 3.517, 17.083], [-7.752, 3.503, 17.136], [-0.779, 4.743, 17.924], [-5.408, 4.744, 17.924], [-8.923, 2.232, 18.848], [-4.262, 2.248, 18.818], [-1.925, 2.249, 18.819], [-6.582, 2.232, 18.847], [-7.752, 4.73, 19.644], [-3.093, 4.722, 19.654], [-0.784, 3.472, 20.542], [-5.403, 3.472, 20.542], [-0.812, 1.02, 20.55], [-5.374, 1.02, 20.55], [-7.752, 2.243, 21.339], [-3.093, 2.255, 21.343], [-6.597, 4.76, 22.195], [-1.956, 4.695, 22.329], [-8.906, 4.76, 22.194], [-4.23, 4.695, 22.33], [-5.37, 2.27, 23.105], [-0.816, 2.27, 23.105]]}}], "notes_on_the_results": {"notes": ["the search could add or remove atoms at the chemical potentials given, as if from a reservoir, and the interface energy includes what that gained; had the two crystals been their only source, with pure elements left over, the same cells would give 1.76 J/m², or less if those elements reacted in turn"]}, "run_times": ["structure search with the learned potential PET-MAD (165 atoms): 1,045 s on 16 vCPUs (Intel Xeon).", "r²SCAN relaxation in our DFT code (165 atoms): 483 s on 16 vCPUs (AMD EPYC).", "r²SCAN single point in our DFT code (165 atoms): 2,725 s on 16 vCPUs (AMD EPYC)."]}